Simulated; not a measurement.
{"formula": "SrBiCuS3", "space_group": "Cmcm", "property": "lattice thermal conductivity", "of": {"temperature_K": 300}, "method": {"name": "harmonic phonons by finite displacements in r²SCAN", "program": "Our DFT code for the forces and phonopy 4.13 for the interpolation, with our own scripts for the force constants and sums", "known_error": "In our tests of r²SCAN, 11 of 136 crystals with a measured structure had an imaginary mode, and in 7 crystals whose lowest mode was at 20i to 73i cm⁻¹, VASP's lay within 9 cm⁻¹ of it."}, "notes": ["Wavevectors q are in the reciprocal axes of the conventional cell. After ≡ comes the shortest equivalent one.", "The vibrations are calculated without spin–orbit coupling, which can shift them with such heavy atoms.", "The remaining notes are on the crystal's structure and ground state.", "r²SCAN puts Cu's and Ag's filled d levels too high, so such a compound's gap is typically 0.6 to 1.1 eV too narrow, and can close.", "With spin–orbit coupling a gap in r²SCAN is usually too narrow, so it needn't be nearer the real one than the gap without."], "caution": "The crystal's structure or ground state is in some doubt; see the notes after the results.", "structure": {"cell": {"a": 3.994, "b": 13.014, "c": 10.488}, "sites": [["Sr", "4c", 0, 0.2515, 0.25], ["Bi", "4a", 0, 0, 0], ["Cu", "4c", 0, 0.531, 0.25], ["S", "4c", 0, 0.9242, 0.25], ["S", "8f", 0, 0.3587, 0.5719]], "relaxed_in": "r²SCAN", "starting_structure": "a calculated one, made by putting other elements into a structure from the Materials Project or the Crystallography Open Database and relaxing it with the learned potential PET-OMat"}, "values": {"conductivity_W_per_m_K": null}, "ground_state": {"method": "r²SCAN", "program": "our DFT code", "energy_above_hull_meV_per_atom": 17, "magnetic_order": "none"}, "notes_on_the_results": {"notes": ["No conductivity was calculated, since the Boltzmann equation needs every phonon to be real.", "There are imaginary modes at 1 of the 6 wavevectors that were calculated. The lowest calculated mode is 30i cm⁻¹ at the zone-boundary point q = (1, 0, 0) ≡ (0, 1, 0). It has 40% of its kinetic energy on Sr, 36% on Bi and 18% on S, and moves the atoms mostly along c. Sr moves furthest. So the crystal would distort at 0 K, unless zero-point motion prevents it. Heat can make such a structure stable, which harmonic phonons can't show.", "The remaining notes are on the crystal's structure and ground state.", "The crystal lies 17 meV per atom above another structure of this formula, one built by analogy with a form of SrLaCuS₃, in space group Pnma."]}, "run_times": {"this_property": ["Our DFT code, r²SCAN single point (12 atoms, 96 k-points): 11 s on 4 vCPUs (AMD EPYC).", "Our DFT code, r²SCAN single point, 55 runs: from 6 s (12 atoms, 96 k-points) to 45 s (24 atoms, 48 k-points) on 16 vCPUs, summing to 20 min.", "Our DFT code, r²SCAN DFPT permittivity and Born charges with their ground state (12 atoms, 81 k-points, 192-point k-mesh for the density and further k-points of its own for the field's response): 4.3 min on 4 vCPUs (Intel Xeon 6975P-C).", "phonopy, phonon spectrum and thermal properties from given force constants (12 atoms): 4 s on 4 vCPUs (AMD EPYC).", "phonopy, phonon density of states from given force constants (12 atoms): 3 s on 4 vCPUs (AMD EPYC).", "Together these used 5.7 vCPU-hours."]}}